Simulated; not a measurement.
{"formula": "Zr3Co", "space_group": "Cmcm", "property": "surface energy and work function", "of": {"face": "(0 1 0)", "termination": "Zr, with 2 Zr at 0.55 Å beneath it as cut"}, "method": {"name": "r²SCAN on a slab", "program": "dft", "known_error": "In our r²SCAN tests on four faces of Fe and Ni, work functions were 0.25 to 1.0 eV too low, and Fe's mean surface energy matched measurement; other magnets' are untested."}, "notes": ["The slab was started in the crystal's magnetic order, and no other was tried at the face.", "The surface stress is rough: in our test on one face of a metal, it went from 0.8 to 1.9 N/m with the mesh and the thickness.", "The moments are sizes, for each element's outermost atoms, however deep those lie. Each is within a sphere whose radius is about 0.4 of its atom's shortest bond, so a change in that bond at the face changes the value by that alone.", "The cut breaks 33.9 Zr–Zr (3.06 to 3.35 Å) and 6.8 Zr–Co (3.34 Å) bonds per nm², for the two new faces together.", "The slab is bare and stoichiometric. A learned potential (PET-OMat) chose its cut and starting positions, from which r²SCAN relaxed it. A reconstruction may have been missed, and no other thickness was tried.", "The remaining notes are on the crystal's structure and ground state.", "r²SCAN puts the magnetic metals Cr, Fe and Co too low in energy beside many of their compounds, so one that has been made can seem unstable, most of all where that element is among its competing phases.", "r²SCAN can give a metal moments that are too large, or that the real one lacks, and can choose the wrong order."], "caution": "The crystal's structure or ground state is in some doubt; see the notes after the results.", "structure": {"cell": {"a": 3.201, "b": 10.823, "c": 9.206}, "sites": [["Zr", "4c", 0, 0.083, 0.25], ["Zr", "8f", 0, 0.3666, 0.0557], ["Co", "4c", 0, 0.7746, 0.25]], "relaxed_in": "r²SCAN", "starting_structure": "a measured one from the Crystallography Open Database", "slab": {"atoms": 16, "thickness_A": 10.8, "surface_cell": {"a": 3.2, "b": 9.21, "gamma": 90.0}}}, "values": {"surface_energy_J_per_m2": 1.49, "work_function_eV": 3.79, "tensile_surface_stress_averaged_over_directions_N_per_m": 0.1, "outer_atoms_move_out_from_slab_middle_A": {"Zr": -0.26}, "moment_within_spheres_of_topmost_atoms_μB": {"Co": 0.13}, "their_moment_within_spheres_in_the_crystal_μB": {"Co": 0.86}}, "ground_state": {"method": "r²SCAN", "program": "dft", "energy_above_hull_meV_per_atom": 24, "magnetic_order": "antiferromagnetic"}, "notes_on_the_results": {"notes": ["The remaining notes are on the crystal's structure and ground state.", "Learned potentials relaxed some other structures of this formula and put them higher, and DFT didn't calculate them, so one may still be lower."]}, "run_times": {"this_property": ["The learned potential PET-OMat, first guess at the structure, which DFT may not use (16 atoms): 8 s on 4 vCPUs (Intel Xeon).", "The learned potential PET-OMat, screening and relaxations of candidate slabs, 3 runs (at most 96 atoms): from 48 s (1 face) to 2.6 min (13 faces) on 16 vCPUs, summing to 4.8 min.", "r²SCAN relaxation in a fixed cell, 5 runs (spin-polarised, cell with vacuum): from 72 s (16 atoms, 48 k-points, 6 steps) to 4.4 min (48 atoms, 24 k-points, 7 steps) on 16 vCPUs (AMD EPYC), summing to 14 min.", "r²SCAN single point, 6 runs (spin-polarised): from 51 s (16 atoms, 612 k-points) to 5.0 min (48 atoms, 51 k-points, cell with vacuum) on 16 vCPUs (AMD EPYC), summing to 13 min.", "Together these used 8.5 vCPU-hours.", "These runs were for 3 cuts of its faces together."]}}